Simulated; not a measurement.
{"formula": "Li2PaNpO6", "space_group": "R-3", "property": "refractive index and optical absorption", "method": {"name": "r²SCAN by independent particles, moved to HSE06's gap, without excitons, local fields, phonons or spin–orbit coupling", "program": "dft", "known_error": "In our test on PbTe, whose gap spin–orbit coupling nearly closes, this method falsely made it a solar cell of 28% efficiency."}, "notes": ["Spin–orbit coupling, which is left out, splits a partly filled f shell, and may change the gap and this spectrum markedly.", "The onsets share the error of HSE06's gap. We have no test on such magnets, and in our tests on four magnetic dioxides of actinides HSE06 missed the measured gap by 0.3 eV on average.", "The remaining notes are on the crystal's structure and ground state.", "Few compounds of Pa have been made, so a missing competing phase is likelier than usual.", "A partly filled 5f shell has several states in r²SCAN, and a calculation can end in one that is up to 0.1 eV per atom above the lowest, with another gap and another ranking of the magnetic orders.", "The ground state's moments on neptunium are the spins alone, without the orbital moments that spin–orbit coupling brings. The real moments on neptunium, and their order, may be quite different, or they may vanish.", "r²SCAN puts the filled 5f levels of neptunium too high and the empty ones too low, so the real gap may be much wider than r²SCAN's, as it was by 1.5 to 2 eV in our tests of three dioxides.", "The ground state's two gaps alone don't show whether spin–orbit coupling has inverted the bands.", "With spin–orbit coupling a gap in r²SCAN is usually too narrow, unless the bands are inverted, so it needn't be nearer the real one than the gap without.", "r²SCAN can choose the wrong magnetic order, or give one to a crystal that really has none."], "caution": "Some of these results are doubtful; see the notes after them.", "structure": {"cell": {"a": 5.399, "c": 15.35}, "sites": [["Li", "6c", 0, 0, 0.225], ["Pa", "3a", 0, 0, 0], ["Np", "3b", 0, 0, 0.5], ["O", "18f", 0.0032, 0.3555, 0.7534]], "relaxed_in": "r²SCAN", "starting_structure": "a calculated one from the Alexandria database"}, "values": {"refractive_index_at_long_wavelengths": 2.04, "electronic_permittivity": 4.16, "refractive_index_at_589_nm": 2.09, "refractive_index_at_589_nm_by_polarisation": {"across c": 2.08, "along c": 2.11}, "birefringence_at_long_wavelengths": 0.024, "birefringence_at_589_nm": 0.026, "abbe_number": 27, "onset_of_direct_absorption_at_1_per_μm_eV": 3.17, "onset_above_band_gap_eV": 0.25, "onset_of_direct_absorption_at_10_per_μm_eV": 5.05, "direct_absorption_at_589_nm_per_μm": 0, "efficiency_of_an_ideal_solar_cell_0.5_μm_thick_by_direct_absorption_percent": 2.4}, "ground_state": {"method": "r²SCAN", "program": "dft", "energy_above_hull_meV_per_atom": 68, "magnetic_order": "ferromagnetic", "kind_of_order_is_decided_in_this_method": false}, "notes_on_the_results": {"notes": ["Spin–orbit coupling takes much of r²SCAN's gap, so this spectrum, which lacks it, may be far from the real one.", "Every transition is moved up by 1.95 eV, which makes the least direct gap 2.98 eV, as in HSE06. The band gap in HSE06 is 2.92 eV, and without phonons nothing is absorbed between the two.", "The transition across r²SCAN's least direct gap, at Γ, is forbidden or nearly so: its Kane energy 2|p|²/m is under 0.01 eV. The first transition at that point whose mean Kane energy is 1 eV or more lies 3.05 eV higher.", "The polarisations' onsets lie close together: their spread, from where one reaches 1 per μm to where all do, is 0.01 eV.", "Up to 10 eV, the mean ε₂, smoothed by 0.1 eV, has peaks of 0.34 at 3.4 eV, 4.5 at 6.7 eV and 4.9 at 8.7 eV.", "Sunlight (AM1.5G) offers 2.3 mA/cm² above the band gap of 2.92 eV, of which a film 500 nm thick on a mirror, with no reflection at its front, absorbs 1.0 by direct transitions. With only the radiative loss of a perfect absorber with that gap, a film's efficiency would be 2.4%. That is as uncertain as the absorption near the edge.", "The shift exceeds the gap that it corrects, so the strength of the absorption near the edge is uncertain. Where that absorption is strong, the index is uncertain too, even at long wavelengths. In a magnet one shift for all transitions is crude, and those within an ion's own shell, which colour many such crystals, are missing. With Pa and Np, spin–orbit coupling could lower the edge by anything from almost nothing to about 1.2 eV, and no value from this spectrum is corrected for that. If p, d or f levels of Pa and Np form a band edge, spin–orbit coupling mixes them, which can brighten a weak or forbidden transition, though not one that parity forbids. r²SCAN misplaces the f levels of Pa and Np, so the transitions from or to them are unreliable.", "The remaining notes are on the crystal's structure and ground state.", "The magnetic order is undecided, since the lowest states are too close to rank with confidence.", "The gap depends on the order: in r²SCAN and on the same k-points, another state, with opposed spins and no net moment, has a gap that is 0.12 eV wider."]}, "run_times": {"this_property": ["HSE06 single point, 2 runs (10 atoms, 4×4×4 k-mesh, spin-polarised): 52 s to 5.5 min each on 16 vCPUs (Intel Xeon).", "PBEsol+U single point, 2 runs (10 atoms, 25 k-points, spin-polarised): 7 to 19 s each on 4 vCPUs (Intel Xeon).", "PBEsol+U search for the lowest filling of the orbitals (10 atoms, 25 k-points, spin-polarised, light settings): 2.7 min on 4 vCPUs (Intel Xeon).", "r²SCAN single point with independent-particle optics, 2 runs (10 atoms, 400 k-points, spin-polarised): 21 s (1 k-point for the optics, 38 empty bands) and 2.0 min (54 empty bands, k·p interpolation between the k-points) on 16 vCPUs (Intel Xeon).", "Together these used 2.6 vCPU-hours."]}}